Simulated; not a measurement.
{"formula": "Cs2TeI6", "space_group": "Fm-3m", "property": "relaxed structure and ground state", "method": {"name": "r²SCAN+D4", "program": "dft", "in_general": "The crystal is relaxed with density functional theory in a plane-wave PAW code, using r²SCAN+D4, with spin. That is r²SCAN, a meta-GGA functional, with the D4 correction for dispersion forces. DFT starts from a learned potential's guess (PET-MAD or PET-OMat) where that lies near the starting structure, and from the starting structure too where the guess goes far. A few collinear magnetic orders are tried wherever a moment survives, and the relaxation keeps the starting symmetry unless such an order lowers it. All this is at 0 K, for perfectly ordered crystals, without zero-point energy, spin–orbit coupling or a Hubbard U. D4 adds an attraction between pairs of atoms, whose strength goes by their elements, their numbers of neighbours and their estimated charges, and a term for triples. For many elements the pairs' strength can change abruptly with the number of neighbours, which put steps of up to 40 meV per atom in the energies of their measured crystals as we scaled the cells. Such steps turned up with Be, Na, Mg, K, Ca, Cr, Mn, Fe, Co, Ni, Rb, Sr, Tc, Ru, Pd, In, Sn, Cs, Ba, Eu, Re, Os, Tl and Pb, though seldom with some of them. Smaller ones, of up to about 7 meV per atom, also turned up with some of the other elements, most often Mo and W.", "caveats": ["Spin–orbit coupling, which is left out, may narrow this gap. In our tests on 207 iodides, pooled over methods from PBE and r²SCAN to hybrids and G₀W₀, it took 0.2 eV off the gap in the median, and up to 0.5."]}, "notes": ["The dispersion term of r²SCAN+D4 can change abruptly with an atom's number of neighbours. As we scaled measured crystals' cells, this put steps of up to 5 meV per atom in the energies of some with Cs. We didn't check this crystal or its elements' references for such a step. One could make its cell and energy wrong."], "values": {"volume_Å3_per_atom": 45.58, "density_g_per_cm3": 4.67, "formation_energy_eV_per_atom": -0.943, "band_gap_eV": 1.55, "least_direct_gap_eV": 1.86, "magnetic_order": "none"}, "structure": {"cell": {"a": 11.795}, "sites": [["Cs", "8c", 0.25, 0.25, 0.25], ["Te", "4a", 0, 0, 0], ["I", "24e", 0.2502, 0, 0]], "relaxed_in": "r²SCAN+D4", "starting_structure": "a calculated one from the Materials Project", "before_relaxation": {"space_group": "Fm-3m", "cell": {"a": 11.865}, "sites": [["Cs", "8c", 0.25, 0.25, 0.25], ["Te", "4a", 0, 0, 0], ["I", "24e", 0.2493, 0, 0]]}}, "measured": ["Measured at an unlisted temperature: a = 11.700 Å (Manojlovic, Bulletin of the Institute of Nuclear Sciences Boris Kidrich 6, 149, 1956; COD 1534979). The relaxed volume is 2.5% larger. Only the cell is compared, since that entry's coordinates are uncertain."], "notes_on_the_results": {"notes": ["Relaxed Cs₂TeI₆: space group Fm-3m, 9 atoms in the primitive cell, 45.58 Å³ per atom, 4.67 g/cm³", "Neighbours: Cs has 12 I at 4.17 Å [CsI₁₂ cuboctahedron]. Te has 6 I at 2.95 Å [TeI₆ octahedron]. I has 1 Te at 2.95 Å and 4 Cs at 4.17 Å.", "Formation energy: −0.943 eV per atom, from bcc Cs (space group Im-3m), trigonal Te (space group P3_121) and solid I₂ (space group Cmce).", "Magnetism: no moments survive from a start with parallel spins.", "Band gap (r²SCAN+D4): 1.55 eV, indirect, from Γ to L. The least direct gap is 1.86 eV, at L. Spin–orbit coupling, which is left out, may narrow this gap. In our tests on 207 iodides, pooled over methods from PBE and r²SCAN to hybrids and G₀W₀, it took 0.2 eV off the gap in the median, and up to 0.5."]}, "run_times": {"this_calculation": ["r²SCAN+D4 single point (9 atoms, 3×3×3 k-mesh, spin-polarised): 9 s on 4 vCPUs (Intel Xeon).", "r²SCAN+D4 relaxation, 2 runs (9 atoms): 23 s (3×3×3 k-mesh, 5 steps) and 24 s (5×5×5 k-mesh, 2 steps) on 4 vCPUs (Intel Xeon).", "r²SCAN+D4 single point with band energies, 2 runs (9 atoms, 3×3×3 k-mesh): 13 s (bands at 23 k-points) and 30 s (bands at 22 k-points) on 4 vCPUs (Intel Xeon).", "Together these used 6.6 vCPU-minutes."]}}